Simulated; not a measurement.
{"formula": "Cu3Ag2Au2", "space_group": "C2/m", "property": "Mössbauer parameters", "of": {"nucleus": "197Au"}, "method": {"name": "r²SCAN", "program": "dft", "known_error": "Those of linear gold(I) were 11 to 38% too small, and those of square-planar gold(III) up to 1.9 mm/s off, most of all where the measured one is near zero."}, "notes": ["Spin–orbit coupling is left out, which can move the gradients at and beside Au. In our tests it moved some heavy elements' by next to nothing, and Bi's in Bi₂Se₃ by over half."], "structure": {"cell": {"a": 8.761, "b": 3.931, "c": 6.117, "beta": 96.17}, "sites": [["Cu", "2a", 0, 0, 0], ["Cu", "4i", 0.2756, 0, 0.8674], ["Ag", "4i", 0.1448, 0, 0.4202], ["Au", "4i", 0.4309, 0, 0.2549]], "relaxed_in": "r²SCAN", "starting_structure": "a calculated one from the Alexandria database"}, "values": {"sites": {"Au": {"isomer_shift_mm_per_s": null, "quadrupole_splitting_mm_per_s": 0.21, "Vzz_1e21_V_per_m2": 1.99, "asymmetry": 0.12, "Vzz_axis": "along c"}}}, "ground_state": {"method": "r²SCAN", "program": "dft", "energy_above_hull_meV_per_atom": 49, "magnetic_order": "none"}, "notes_on_the_results": {"notes": ["The parameters are for atoms at rest. Velocities are for the γ ray of 77.3 keV. The splitting has the sign of eQVzz, for the ground level's tabulated quadrupole moment Q of +547 mb (Stone, IAEA, INDC(NDS)-0833, 2021).", "At Au the isomer shift comes out as +2.06 mm/s.", "By Löwdin's projections in the DFT code, Au's d orbitals hold 9.78 electrons, and dxy + dx²−y² − (dxz + dyz)/2 − dz² is 0.00, with z along the axis of Vzz. These counts move charge from anions to cations, so they compare only between sites with like neighbours, and to about 0.03 electron. A positive imbalance makes Vzz more positive, but uneven p orbitals, which aren't counted, often outweigh it.", "The isomer shift is against a source in Pt, from the density at the nucleus by a straight line that is fitted to the measured shifts of 12 sites. It misses those by nearly a fifth of their range, so the shift isn't given as a value."]}, "run_times": {"this_property": ["r²SCAN single point with electric field gradients (7 atoms, 4,200 k-points): 31 s on 16 vCPUs (Intel Xeon).", "r²SCAN single point with electric field gradients on a coarser k-mesh as a check (7 atoms, 1,944 k-points): 2.3 min on 4 vCPUs (Intel Xeon).", "r²SCAN single point (7 atoms, 864 k-points): 18 s on 16 vCPUs (AMD EPYC).", "Together these used 22 vCPU-minutes."]}}